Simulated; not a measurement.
{"formula": "RbPt2S3", "space_group": "R-3m", "property": "Bader charges", "method": {"name": "r²SCAN, with Bader's analysis of the density", "program": "our DFT code", "known_error": "In our tests on over 100 crystals, our DFT code's and VASP's mean charges of an element differed by 0.01 e in the median, and by about 0.3 e at most, in perchlorates, where our DFT code's match a calculation with all the electrons."}, "notes": ["Sites are numbered by element in the order of the structure's list, and are given only where an element's atoms differ by 0.05 e or more.", "A Bader charge is not an oxidation state: in a salt it's usually smaller, and in an alloy it also counts how the atoms share the space.", "Our own script averages the atoms' charges, and gives any maximum of the density on a bond between two like atoms of a non-metal or metalloid to those atoms.", "The values leave out spin–orbit coupling.", "The remaining notes are on the crystal's structure and ground state.", "The gap in r²SCAN is typically 20 to 30% too narrow, by our tests.", "With spin–orbit coupling a gap in r²SCAN is usually too narrow, so it needn't be nearer the real one than the gap without."], "structure": {"cell": {"a": 7.096, "c": 20.192}, "sites": [["Rb", "6c", 0, 0, 0.194], ["Pt", "3a", 0, 0, 0], ["Pt", "9e", 0.5, 0, 0], ["S", "18h", 0.1628, 0.8372, 0.6086]], "relaxed_in": "r²SCAN", "starting_structure": "a calculated one from the Materials Cloud three-dimensional crystals database, as copied in the data set Massive Atomic Diversity"}, "values": {"mean_charges_e": {"Rb": 0.84, "Pt": 0.27, "S": -0.46}, "charges_of_unlike_sites_e": {"Pt1": 0.49, "Pt2": 0.2}, "mean_basin_volumes_Å3": {"Rb": 29.2, "Pt": 19.9, "S": 25.5}}, "ground_state": {"method": "r²SCAN", "program": "our DFT code", "energy_above_hull_meV_per_atom": 0, "magnetic_order": "none"}, "run_times": {"this_property": ["Our DFT code, r²SCAN single point with Bader charges (12 atoms, 162 k-points): 21 s on 4 vCPUs (AMD EPYC)."]}}